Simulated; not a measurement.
{"formula": "Ba2CaAl2As4", "space_group": "C2/m", "property": "self-trapping of a carrier as a small polaron", "of": {"carrier": "hole"}, "method": {"name": "r²SCAN+rVV10 supercell at one k-point, searched from several distortions in PBEsol, with the carrier's self-interaction avoided by taking its energy from an orbital of the distorted, neutral cell and its forces from a run with a twentieth of it", "program": "VASP 6.6.1, with our DFT code for the permittivities", "known_error": "In 34 cases in oxides and halides, of which only three were free holes, it agreed with measurement on whether a carrier traps itself."}, "notes": ["A starting distortion around a single atom was calculated for As, and for no other element.", "Only a few of the crystal's bonds and sites were distorted, so a trap elsewhere isn't ruled out."], "caution": "The crystal's structure or ground state is in some doubt; see the notes after the results.", "structure": {"cell": {"a": 15.914, "b": 4.129, "c": 7.767, "beta": 109.65}, "sites": [["Ba", "4i", 0.1235, 0, 0.5445], ["Ca", "2a", 0, 0, 0], ["Al", "4i", 0.3296, 0, 0.0231], ["As", "4i", 0.2106, 0, 0.181], ["As", "4i", 0.475, 0, 0.2502]], "relaxed_in": "r²SCAN+rVV10", "starting_structure": "a calculated one from the Alexandria database"}, "values": {"trapping_energy_eV": 0.0}, "ground_state": {"method": "r²SCAN+rVV10", "program": "our DFT code", "energy_above_hull_meV_per_atom": 5, "magnetic_order": "none"}, "notes_on_the_results": {"notes": ["The supercell has 54 atoms, and its images lie 11.0 Å apart. In that cell, at one mean-value k-point, away from Γ, VASP relaxed two starting distortions with PBEsol, in which none bound the hole, and then the likeliest of them with r²SCAN+rVV10. In r²SCAN+rVV10, at that k-point, the undistorted cell's highest filled orbital is 83% on As and 11% on Ba, counting only what lies within spheres about the atoms.", "No self-trapped hole was found. From the likeliest starting structure it spread too far to count as localised in both functionals, even when the forces that it exerts on the atoms were artificially increased. So the trapping energy is given as 0. A large polaron, wider than the cell, isn't ruled out.", "The remaining notes are on the crystal's structure and ground state.", "At its size, the gap in r²SCAN+rVV10 is typically 20 to 40% too narrow, by our tests, and can be under half the real one."]}, "run_times": {"this_property": ["Our DFT code, r²SCAN single point, 2 runs (9 atoms): 9 s (48 k-points) and 16 s (160 k-points) on 4 vCPUs (AMD EPYC).", "Our DFT code, r²SCAN single point with band energies (9 atoms, 96 k-points, bands at 178 k-points): 15 s on 16 vCPUs (AMD EPYC).", "Our DFT code, r²SCAN single point with band energies, 2 runs (9 atoms, 96 k-points): 19 s (bands at 32 k-points) and 19 s (bands at 26 k-points) on 4 vCPUs (AMD EPYC).", "Our DFT code, r²SCAN DFPT Γ-point phonons, permittivity and Born charges with their ground state (9 atoms, 160 k-points, further k-points of its own for the field's response): 95 s on 16 vCPUs (AMD EPYC).", "pydefect, finite-size charge corrections: 2 s on 4 vCPUs (Intel Xeon)."]}}